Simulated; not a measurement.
{"formula": "Bi6Ti3TeO18", "space_group": "P1", "property": "point defect", "of": {"defect": "Bi vacancy", "site": ["Bi", "1a", 0.2771, 0.4822, 0.6084]}, "method": {"name": "HSE06 supercell at one k-point, with the atoms held where r²SCAN left them after a search in PBEsol, and corrected for its size", "program": "VASP 6.6.1, with our DFT code for the band gap and the permittivities, and pydefect 0.10.1 for the correction"}, "notes": ["At a charge of −1 or above, the vacancy's holes can bond the anions around it in many ways. So further starting structures brought those anions together, or moved one towards the empty site. The most promising new structures, if any, were also relaxed in r²SCAN, and count where it finds them clearly lower. A still lower one isn't ruled out.", "Only the nearest neighbours are listed, so longer bonds may be left out.", "In such a compound of Bi and Ti, HSE06's gap may be too wide as well as too narrow, and the levels' depths err with it."], "caution": "Some of these results are doubtful; see the notes after them.", "values": {"host_band_gap_eV": 3.75, "stable_charges": null, "transition_levels": [{"charges": "+1/0", "above_valence_band_eV": 0.94, "below_conduction_band_eV": 2.8}, {"charges": "0/-3", "above_valence_band_eV": null, "below_conduction_band_eV": null}]}, "structure": {"cell": {"a": 5.355, "b": 5.39, "c": 13.001, "alpha": 90.06, "beta": 101.88, "gamma": 90.17}, "sites": [["Bi", "1a", 0, 0, 0], ["Bi", "1a", 0.069, 0.4882, 0.2043], ["Bi", "1a", 0.2771, 0.4822, 0.6084], ["Bi", "1a", 0.4698, 0.5054, 0.0008], ["Bi", "1a", 0.6044, -0.0001, 0.2019], ["Bi", "1a", 0.7654, 0.0079, 0.6141], ["Ti", "1a", 0.1909, 0.0474, 0.4177], ["Ti", "1a", 0.3586, 0.0377, 0.7761], ["Ti", "1a", 0.8703, 0.5439, 0.7802], ["Te", "1a", 0.6909, 0.5577, 0.4242], ["O", "1a", 0.0495, 0.0741, 0.2794], ["O", "1a", 0.0679, 0.281, 0.7287], ["O", "1a", 0.1135, 0.7778, 0.7322], ["O", "1a", 0.2752, 0.2644, 0.098], ["O", "1a", 0.287, 0.7645, 0.0971], ["O", "1a", 0.3372, 0.0809, 0.5824], ["O", "1a", 0.3895, 0.3635, 0.4119], ["O", "1a", 0.3886, 0.0427, 0.9122], ["O", "1a", 0.4837, 0.8557, 0.4077], ["O", "1a", 0.5686, 0.3401, 0.7514], ["O", "1a", 0.6441, 0.84, 0.7543], ["O", "1a", 0.6802, 0.5479, 0.2782], ["O", "1a", 0.6973, 0.5858, 0.5755], ["O", "1a", 0.7744, 0.2676, 0.0978], ["O", "1a", 0.7858, 0.7655, 0.0991], ["O", "1a", 0.9228, 0.287, 0.4628], ["O", "1a", 0.9734, 0.5407, 0.9157], ["O", "1a", 0.9861, 0.7785, 0.452]], "relaxed_in": "r²SCAN", "starting_structure": "a guess, made by putting other elements into another crystal's structure, and relaxing or resizing it with learned potentials"}, "ground_state": {"method": "r²SCAN", "program": "our DFT code", "energy_above_hull_meV_per_atom": 0, "magnetic_order": "none"}, "notes_on_the_results": {"notes": ["Charges from +3 to −3 were calculated, in a supercell of 112 atoms whose images lie 10.8 Å apart. There, at one mean-value k-point, away from Γ, VASP relaxed 68 defect structures with PBEsol, and then, with r²SCAN, the best at each charge that the defect held. A relaxation stops, often at its first step in the second functional, once it is predicted to gain under 4 meV more in the first or 8 meV in the second, and that gain is counted. One that runs out of steps may have up to 50 meV left. The size correction (after Kumagai and Oba) uses a static permittivity of 50 to 73 by axis. Of three sites it is on the one that is lowest at a charge of −3, by 0.63 and 0.75 eV in PBEsol. Its other charges were started only there, and on another site its levels may differ. Of the six sites that Bi has, only three were calculated.", "VASP then ran HSE06 on seven of the defect's structures and on the perfect cell, with the atoms held. Those are the states that were stable in r²SCAN or might become so, and the hybrid hasn't tested any other charge. The valence-band top is the perfect cell's highest level, moved by r²SCAN's step from its k-point to the true top, and the gap of 3.7 eV is HSE06's by our DFT code. These values leave out spin–orbit coupling, which narrows the ground state's gap by 0.03 eV.", "The study in r²SCAN has these doubts. The closed shell at a charge of −1 came out unstable beside a stable open one, from whose structure it wasn't started. So a lower form or spin of it may have been missed, and its energy and levels aren't settled. The hybrid ran only on its structures, so a level beside a charge of −1 isn't settled here either.", "As the Fermi level rises through the gap, the defect's charge seems to go from +1 to 0, then −3. (+1/0) lies 0.94 eV above the valence-band top and 2.80 eV below the conduction-band bottom. (0/−3) isn't settled, and came out 1.11 eV above the valence-band top and 2.64 eV below the conduction-band bottom. It takes more than one electron at once (negative U), and there the charge −1 lies 0.09 eV higher and −2 lies 0.25 eV higher.", "Counting from the valence-band top, the study from r²SCAN's energies, in the same gap, has (+1/0) at 0.70 eV; (0/−3) at 1.00 eV. Not all of that study's levels are settled.", "At a charge of −3, its 6 nearest O (at first 2.22 to 2.61 Å away) move about 0.15 Å outwards. At a charge of 0, with one unpaired electron and 85% of the atoms' spin on two O, one O atom nearby moves 1.3 Å, and then has 1 O at 1.37 Å. At a charge of +1, one O atom nearby moves 1.9 Å, and then has 2 O at 1.48 Å.", "At a charge of 0, HSE06 leaves a force of 1.9 eV/Å, net of any in the perfect cell, on an atom, so that state might gain up to some tenths of an eV by relaxing.", "The remaining notes are on the crystal's structure and ground state.", "Without spin–orbit coupling, a wide gap in r²SCAN of an oxide of Bi is typically within about 10% of the measured edge of absorption."], "on_the_method": {"known_error": "This sort of defect wasn't checked systematically, but donors' levels deeper than 0.1 eV were 0.3 eV from measured ones on average, and anion vacancies' 0.5 eV."}}, "run_times": {"this_property": ["Our DFT code, r²SCAN single point (28 atoms, 30 k-points): 14 s on 16 vCPUs (AMD EPYC).", "Our DFT code, HSE06 single point with band energies (28 atoms, 30 k-points, bands at 5 k-points): 8.2 min on 16 vCPUs (AMD EPYC).", "Our DFT code, r²SCAN single point with band energies (28 atoms, 60 k-points, bands at 4 k-points): 24 s on 16 vCPUs (AMD EPYC).", "Our DFT code, r²SCAN DFPT Γ-point phonons, permittivity and Born charges with their ground state (28 atoms, 40 k-points, further k-points of its own for the field's response): 3.9 min on 16 vCPUs (AMD EPYC).", "Our DFT code, r²SCAN DFPT Γ-point phonons with their ground state (28 atoms, 168 k-points): 23 min on 16 vCPUs (AMD EPYC).", "pydefect, finite-size charge corrections, 89 runs: 2 to 5 s each on 4 vCPUs, summing to 3.9 min.", "Its runs, timed or not, include those on the perfect crystal, and the semilocal search for the defect's structures."]}}